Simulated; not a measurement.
{"formula": "Ti2SeS3", "space_group": "Pm", "property": "Bader charges", "method": {"name": "r²SCAN+rVV10, with Bader's analysis of the density", "program": "our DFT code", "known_error": "In our tests on over 100 crystals, our DFT code's and VASP's mean charges of an element differed by 0.01 e in the median, and by about 0.3 e at most, in perchlorates, where our DFT code's match a calculation with all the electrons."}, "notes": ["A Bader charge is not an oxidation state: in a salt it's usually smaller, and in an alloy it also counts how the atoms share the space.", "Our own script averages the atoms' charges, and gives any maximum of the density on a bond between two like atoms of a non-metal or metalloid to those atoms.", "Electrons between the atoms, as in an electride, count as an atom's unless the density has a maximum there."], "caution": "The crystal's structure or ground state is in some doubt; see the notes after the results.", "structure": {"cell": {"a": 5.964, "b": 3.441, "c": 5.858, "beta": 89.93}, "sites": [["Ti", "1a", 0, 0, 0], ["Ti", "1b", 0.493, 0.5, 0.004], ["Se", "1a", 0.6635, 0, 0.7318], ["S", "1a", 0.3299, 0, 0.2382], ["S", "1b", 0.1631, 0.5, 0.7607], ["S", "1b", 0.8285, 0.5, 0.2339]], "relaxed_in": "r²SCAN+rVV10", "starting_structure": "a calculated one from the Open Quantum Materials Database"}, "values": {"mean_charges_e": {"Ti": 1.82, "Se": -0.79, "S": -0.95}, "mean_basin_volumes_Å3": {"Ti": 8.9, "Se": 27.4, "S": 25.1}}, "ground_state": {"method": "r²SCAN+rVV10", "program": "our DFT code", "energy_above_hull_meV_per_atom": 2, "magnetic_order": "none"}, "notes_on_the_results": {"notes": ["The remaining notes are on the crystal's structure and ground state.", "The ground state's bands, in r²SCAN+rVV10, touch or overlap only slightly, and that functional can close a real gap."]}, "run_times": {"this_property": ["Our DFT code, r²SCAN+rVV10 single point with Bader charges (6 atoms, 700 k-points): 14 s on 16 vCPUs (AMD EPYC)."]}}